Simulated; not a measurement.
{"formula": "Zr3NbC4", "space_group": "Cmmm", "property": "optical response and colour of a metal", "method": {"name": "r²SCAN", "program": "dft", "known_error": "In our tests on 21 metals, its reflectance near 633 nm missed the measured one by 4 percentage points in the median, but by 19 to 28 in copper, TiN and AuAl₂, and in an earlier test by 38 in VN."}, "notes": ["The spectrum is that of independent particles, without local fields or spin–orbit coupling. The free electrons' damping isn't calculated, but taken as 0.1 eV. The transitions between bands are smeared by 0.1 eV, and their lifetimes, which would smooth peaks and dips, are left out.", "A reflectance is a flat surface's at normal incidence, and the colour is that of its mirror reflection in daylight. They and ε are means over polarisations. The film is free-standing and has that mean ε, and the sunlight is AM1.5G. The sphere is far smaller than the wavelength, and a value for a range is a mean over photon energy.", "The lowest plasmon is taken as the first energy at which ε₁ rises through zero with an ε₂ under 2, or under 5 if that zero is sharp. The strongest peak of energy loss can lie far higher. Over 8 eV ε₁ often grazes zero, so the plasmon can be many eV wide, and another zero could have counted. Its energy hasn't been tested against measurement."], "structure": {"cell": {"a": 6.583, "b": 9.286, "c": 3.286}, "sites": [["Zr", "2a", 0, 0, 0], ["Zr", "4f", 0.25, 0.25, 0.5], ["Nb", "2b", 0.5, 0, 0], ["C", "4h", 0.2582, 0, 0.5], ["C", "4i", 0, 0.2546, 0]], "relaxed_in": "r²SCAN", "starting_structure": "a calculated one from the Alexandria database"}, "values": {"unscreened_plasma_energy_of_free_electrons_eV": 5.05, "least_unscreened_plasma_energy_over_polarisations_eV": 4.99, "polarisation_of_plasmon_and_onset": "none, as they are those of the mean ε", "lowest_plasmon_eV": 16.55, "interband_onset_eV": null, "reflectance_percent": {"450 nm": 41, "550 nm": 41, "633 nm": 40, "650 nm": 39}, "permittivity_at_633_nm": {"ε1": 11, "ε2": 12}, "interband_ε2": {"0.5 eV": 10, "0.75 eV": 7.9, "1 eV": 6.5, "1.25 eV": 6.1, "1.5 eV": 6.7, "2 eV": 12, "3 eV": 14, "5 eV": 11}, "colour_CIELAB": {"L*": 70, "a*": -1, "b*": -1, "C*": 1}, "sunlight_absorbed_by_an_opaque_piece_percent": 54, "daylight_through_a_10_nm_film_percent": 32, "width_of_hyperbolic_range_eV": 0.0, "absorption_of_a_small_sphere_in_water_um2_per_um3": {"400 to 700 nm": 11, "700 to 1350 nm": 10}, "mean_interband_ε2_from_800_to_2500_nm": 7.1}, "ground_state": {"method": "r²SCAN", "program": "dft", "energy_above_hull_meV_per_atom": 1, "magnetic_order": "none"}, "notes_on_the_results": {"notes": ["The free electrons' plasma energy is 5.05 eV (5.0 along a, 5.1 along b and 5.0 along c). The mean ε₁ first rises through zero at 1.25 eV, but with an ε₂ of 7.4 that is too damped to count as a plasmon. The lowest zero that is sharp, or has little loss, is the plasmon at 16.55 eV.", "Up to 8 eV, the mean ε₂ of the transitions between bands has local peaks of 14 at 3.1 eV and 14 at 4.2 eV. It is already over 1 at 0.3 eV, the lowest energy that is looked at, so no onset is given. A clear window, in which it stays under 1 just above the plasmon, is looked for only where the plasmon lies under 5 eV.", "Between 0.5 and 5 eV, a small sphere of it in water absorbs with its most prominent peak at 1.18 eV, where its cross-section for each volume is 16 μm² per μm³ and ε is −2.5 + 7.5i for the polarisation that absorbs most. By 5 eV that cross-section has risen further, to 42. The sphere's plasmon needs ε₁ near −3.5 and a small ε₂.", "From 6.23 eV to 6.94 eV, ε₁ is negative for one polarisation and positive for another. But to count as hyperbolic it has to be larger in size than ε₂ in both, and no such range is 0.05 eV wide. Within that stretch it comes nearest at 6.41 eV, where ε is 0.40 + 8.5i along a, −0.19 + 8.7i along b and −0.44 + 9.1i along c."]}, "run_times": {"this_property": ["r²SCAN single point with independent-particle optics (8 atoms, 600 k-points, 53 empty bands): 27 min on 4 vCPUs (AMD EPYC)."]}}